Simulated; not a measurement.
{"step": "ScBr3* + AlH2* → AlH2Br* + ScBr2*", "face": "Al₃Sc(111)", "about": "Part of a network of reactions for the thermal atomic layer deposition of Al3Sc on itself. The slab was cut from the crystal at rev-vdW-DF2's lattice (a = 4.094 Å), and is 7.3 Å thick, with its lowest 50% of atoms held and Al and Sc outermost. In rev-vdW-DF2 it had the lowest surface energy of 9 endings of 5 low-index faces that aren't polar, each in its smallest cell, at chemical potentials midway between those of the film's equilibria with its two neighbouring solids. In rev-vdW-DF2's tests of this slab with Cl, CO and an adatom, a finer k-mesh than the energies' moved an energy of adsorption by up to 0.03 eV (2.3%), a wider cell (where the site was the same) by 0.04 eV (2.8%), and more held layers by 0.11 eV (7.6%), where the percentages are of those energies' mean size.", "method": "Plane-wave PAW DFT in our DFT code. rev-vdW-DF2 made the structures and vibrations, from starts that learned potentials proposed, and r²SCAN+rVV10, optB88-vdW and RPBE are single points on those structures. optB88-vdW is close kin to rev-vdW-DF2, so their agreement shows little, and RPBE has no dispersion, so it binds large fragments too weakly. A star marks what is adsorbed. Each fragment is alone in its cell on a clean face, where a film that grows is crowded and rough. Energies are electronic, with no zero-point energy unless they say so. The slab is Al48Sc16, with its lowest 32 atoms held, in a cell of 1.16 nm² by 25 Å, with a dipole correction. Its k-mesh is 2×2 shifted for structures and 3×3 shifted for energies, which are extrapolated from a Gaussian smearing of 0.2 eV. Each energy had a search for lower electronic states. rev-vdW-DF2's also tested for a magnet, and the other methods have spin only where it found one. Wavenumbers are with the slab held still, so by the reduced mass the stretch of a bond to one of its atoms is too low, by up to about half where that atom is much the lighter. Reactants and products are each at their lowest found, and apart, from runs that aren't among those timed here. For a metal complex that any cycle doses, a whole silane, H2, O2, O3 and N2O, that is only among the forms in which it lands from the gas. Atoms count as bonded within 1.22 times the sum of their covalent radii plus 0.1 Å, and hollows of different stacking aren't told apart.", "search": "The learned potential PET-MAD began 18 scans and 40 guesses with the bonds half made, and refined the lowest, which it also tried at 24 other places. Another learned potential climbed from 32 copies of the lowest tops. DFT tried 4 of the lowest paths, and a lower one may exist. Moves between sites and conformers are taken to be faster than the step. One calculator jumped between all these structures, which is the likely cause of any warning on its trajectory's energy.", "known_errors": ["Against 15 barriers of small molecules on Ru, Rh, Ir and NiAl, derived from measurements (three are those of functionals that match molecular beams, one of them RPBE), the mean absolute error was 0.41 eV (46% of the mean size) in rev-vdW-DF2, 0.50 (55%) in r²SCAN+rVV10, 0.35 (39%) in optB88-vdW and 0.16 (18%) in RPBE. On average rev-vdW-DF2 put the 7 from the gas 0.56 eV (77%) too low, the 5 splittings on the surface 0.29 eV (31%) too low and the 3 recombinations 0.28 eV (22%) too high. In rev-vdW-DF2, 29 differences between them of over 0.2 eV (0.87 on average) were 58% off, and 86% had the right sign. So rev-vdW-DF2 missed our pass mark (0.2 eV and 25%, with differences under 50% off and 85% right in sign). RPBE met it. Trends between faces are barely tested. No measured case had a halogen, a precursor or a large ligand, or was on Mo or a silicide.", "In all 26 whole reactions that were checked against tabulated enthalpies (of metal halides, carbonyls and RuO₄), all four methods put the way from the gaseous precursor to the film too far uphill, by a mean 1.6 to 1.9 eV a molecule (47% to 57% of the mean size). Their spread doesn't show this error, and how it's shared among the steps is unknown.", "A random 162 steps were searched again on PET-MAD alone, about three times as hard and from another seed. In rev-vdW-DF2 its top was over 0.1 eV lower (about 14% of a typical barrier) in 24, and that much higher in 11. Only 10 of the lower ones were converged saddles that lead to the products, and those were at most 0.5 eV lower.", "As a test of the program alone, VASP made r²SCAN+rVV10 single points on the same structures for 1099 steps of smaller fragments without spin. Its barriers differed from our DFT code's by a mean 0.004 eV (0.6% of their mean size), and by at most 0.03."], "outcome": "The top is a saddle that was converged on DFT's forces, with a negative curvature along its mode. DFT relaxations from its two sides gave the structures before and after it. Those could stop at 0.05 eV/Å, so either may be a shelf and no true minimum.", "top_above_the_reactants_eV": {"r²SCAN+rVV10": 1.52, "optB88-vdW": 1.54, "RPBE": 1.34}, "reaction_energy_eV": {"rev-vdW-DF2": 1.09, "r²SCAN+rVV10": 1.07, "optB88-vdW": 1.11, "RPBE": 0.97, "range": "0.14 eV, 13% of their mean size (0.04 eV without RPBE)", "signs": "agree"}, "rates": {"about": "By transition-state theory, at kT/h over the highest in free energy of the top and the two sides, with no tunnelling, diffusion or count of equivalent paths. Where two fragments meet, a constant is per site, and is to be multiplied by both coverages. The adsorbate's atoms vibrate harmonically on a rigid slab, with imaginary modes and those under 50 cm⁻¹ raised to that, which understates the entropy of what is loosely bound.", "°C": [200, 300, 400], "forward": {"rev-vdW-DF2_zero_point_change_to_the_top_eV": -0.04, "rev-vdW-DF2_prefactor_over_the_top_at_300_°C_per_s": "2.9e+12", "log10_rate_constant_per_s": {"rev-vdW-DF2": [-3.3, -0.5, 1.4], "r²SCAN+rVV10": [-3.3, -0.5, 1.4], "optB88-vdW": [-3.6, -0.8, 1.2], "RPBE": [-1.4, 1.0, 2.7], "range": [2.2, 1.8, 1.5], "range_without_RPBE": [0.3, 0.3, 0.2]}}, "backward": {"rev-vdW-DF2_zero_point_change_to_the_top_eV": -0.03, "rev-vdW-DF2_prefactor_over_the_top_at_300_°C_per_s": "2.2e+12", "log10_rate_constant_per_s": {"rev-vdW-DF2": [8.1, 8.8, 9.3], "r²SCAN+rVV10": [7.8, 8.6, 9.2], "optB88-vdW": [8.0, 8.8, 9.3], "RPBE": [8.7, 9.3, 9.8], "range": [0.9, 0.7, 0.6], "range_without_RPBE": [0.3, 0.2, 0.1]}}}, "in_rev-vdW-DF2": {"apart": {"ScBr3*": "Sc to 3 Al; Br to 1 Sc (×3)", "AlH2*": "Al to 2 Al and 1 Sc; H to 1 Sc", "AlH2Br*": "Al to 2 Al and 1 Sc; Br to 1 Sc; H to 1 Al", "ScBr2*": "Sc to 3 Al and 2 Sc; Br to 1 Sc (×2)"}, "along_the_path": {"before": {"eV_against_the_top_on_the_structures_mesh": -1.12, "parting_Sc1–Br3_Å": 2.63, "forming_Br3–Al5_Å": 4.32, "bonded": "Sc to 3 Al; Br to 1 Sc (×3); Al to 3 Al; H to 1 Al and 1 Sc"}, "top": {"eV_against_the_top_on_the_structures_mesh": 0.0, "parting_Sc1–Br3_Å": 5.5, "forming_Br3–Al5_Å": 2.3, "bonded": "Sc to 3 Al and 2 Sc; Br to 1 Sc (×2); Al to 2 Al and 1 Sc; H to 1 Al and 1 Sc"}, "after": {"eV_against_the_top_on_the_structures_mesh": -0.02, "parting_Sc1–Br3_Å": 6.16, "forming_Br3–Al5_Å": 2.29, "bonded": "Sc to 3 Al and 2 Sc; Br to 1 Sc (×2); Al to 3 Al and 1 Sc; H to 1 Al and 1 Sc; H to 1 Al"}}, "at_the_top": {"bonds_to_the_slab_Å": {"Sc1–Al(s)": [2.71, 2.93, 2.94], "Sc1–Sc(s)": [3.67, 3.67], "Br2–Sc(s)": [2.81], "Br4–Sc(s)": [2.82], "Al5–Al(s)": [2.56, 3.02], "Al5–Sc(s)": [3.18], "H6–Al(s)": [1.86], "H6–Sc(s)": [2.13]}, "own_bonds_Å": {"Sc1–Br2": 2.59, "Sc1–Br4": 2.58, "Br3–Al5": 2.3, "Al5–H6": 1.84, "Al5–H7": 1.65}, "bader_charge_e": "not given, as its basins were doubtful", "work_function_eV": {"clean": 4.43, "with_it": 4.67}, "d_band_centre_of_the_bonded_atoms_when_clean_eV": 1.95, "largest_move_of_a_slab_atom_Å": 0.33, "wavenumbers_cm-1": "23i 24 34 37 54 69 82 91 94 130 178 200 238 255 381 391 490 832 895 998 1574", "structure_Å": "Sc1 0.00 0.00 2.07; Br2 0.28 -2.47 2.80; Br3 3.98 3.29 3.95; Br4 -2.03 1.43 2.78; Al5 5.21 3.50 2.01; H6 5.07 1.84 1.23; H7 6.85 3.61 2.08; Sc(s) -2.44 1.83 0.02; Sc(s) 0.37 -3.03 0.04; Al(s) 0.46 1.91 -0.10; Al(s) 1.90 -0.56 -0.10; Al(s) -1.09 -0.63 -0.32; Sc(s) 3.39 1.94 -0.07; Al(s) 6.28 1.71 -0.17; Al(s) 4.55 4.62 -0.19"}}, "run_times": ["a search for a fragment's poses with the learned potential PET-MAD (68 atoms): 714 s on 16 vCPUs (AMD EPYC).", "a search for a step's saddles with the learned potential PET-MAD (71 atoms): 1,648 s on 16 vCPUs (AMD EPYC).", "rev-vdW-DF2 search for a saddle and its ends in our DFT code, with the learned potential PET-MAD choosing the steps, 2 runs (71 atoms): 274 to 510 s each on 16 vCPUs (AMD EPYC).", "rev-vdW-DF2 relaxation of a slab in our DFT code (64 atoms): 17 s on 16 vCPUs (AMD EPYC).", "rev-vdW-DF2 single point on a slab in our DFT code, with a search for lower electronic states, 3 runs (64 to 71 atoms): 14 to 169 s each on 16 vCPUs (AMD EPYC).", "r²SCAN+rVV10 single point on a slab in our DFT code, with a search for lower electronic states, 2 runs (64 to 71 atoms): 59 to 93 s each on 16 vCPUs (AMD EPYC).", "optB88-vdW single point on a slab in our DFT code, with a search for lower electronic states, 2 runs (64 to 71 atoms): 23 s each on 16 vCPUs (AMD EPYC).", "RPBE single point on a slab in our DFT code, with a search for lower electronic states, 2 runs (64 to 71 atoms): 12 to 25 s each on 16 vCPUs (AMD EPYC).", "searches for saddles and their ends with a learned potential, and not DFT (71 atoms): 22 s on one shared H100.", "rev-vdW-DF2 force constants of an adsorbate by finite differences in our DFT code, 2 runs (71 atoms): 176 to 249 s each on 16 vCPUs (AMD EPYC)."]}